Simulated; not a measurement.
{"material": "amorphous Ti₈₃Pb₁₇ oxide", "family": "optical oxide films and glasses", "design": {"base": "Ti", "second": "Pb", "second_percent": 17, "third": null, "third_percent": 0, "fourth": null, "fourth_percent": 0}, "nominal_atomic_percent": {"O": 64.66, "Pb": 6.01, "Ti": 29.33}, "method": "One cell of this glass, which learned potentials quenched from the melt and DFT then relaxed. One cell's values scatter about the glass's. Springs kept the hot anions from pairing. So fast a quench leaves more disorder than a real glass has, and the composition may really crystallise or unmix. VASP then calculated the cells in r²SCAN+rVV10 at one k-point, without spin. A cell counts as relaxed if no force is over 0.15 eV/Å. A learned potential proposes how the ions follow a strain or a field, and directions in which it slides are pinned. That can leave one cell's modulus a fifth too high. The moduli are Voigt's averages, an upper bound. Neighbours are counted within 1.32 times the cation's usual distance to its three nearest anions, and their means are over the cations. The mean bond length averages each kind of bond's median. The formation energy is from the elements' crystals and molecules, whose runs had their own cutoff and k-meshes, with no correction. The electrons' responses are plain r²SCAN's. The spectrum is of independent electrons on a finer mesh, with the empty bands raised by HSE06's shift. Tauc's line is fitted where α is 30,000 to 200,000 per cm, and no gap is given where it ends well below the cells' lowest transitions. The index is at 633 nm, from ε∞ in a finite field, with that spectrum's dispersion.", "check_against_measurements": {"summary": "Against measurements on dense films and bulk glasses of oxides and oxynitrides, this method's mean error, and its root-mean-square error in a change, were: density 1% low and 5% (45 cases); Young's modulus 18% low and 21% (29 cases); index 1% high and 3% (34 cases); dielectric constant κ 3% low and 37% (76 cases); Tauc gap 13% low and 23% (31 cases, and 1 with no value). Over amorphous materials of all sorts, they were 1% high and 2% for 50 bond lengths, and 1% high and 13% for 53 coordination numbers. No formation energy or thermal conductivity was compared.", "properties": {"density": {"bar": "met", "least_change_taken_as_resolved": "12%"}, "Young's modulus": {"bar": "missed, with an error in a change of 21% (23% among films), against a bar of 11% and 64% for predicting no change", "least_change_taken_as_resolved": "26%"}, "refractive index": {"bar": "missed, with an error in a change of 4.1% among films, against a bar of 3.5% and 19% for predicting no change", "least_change_taken_as_resolved": "7%"}, "dielectric constant κ": {"bar": "missed, with an error in a change of 37% (45% among films), against a bar of 15% and 90% for predicting no change", "least_change_taken_as_resolved": "57%"}, "Tauc gap": {"bar": "missed, with an error in a change of 23%, against a bar of 9% and 39% for predicting no change", "least_change_taken_as_resolved": "26%"}, "mean bond length": {"bar": "missed, with an error in a change of 2.7% among films, against a bar of 2% and 22% for predicting no change", "least_change_taken_as_resolved": "4%"}, "mean coordination number": {"bar": "missed, with an error in a change of 13% (15% among films), against a bar of 10% and 69% for predicting no change", "least_change_taken_as_resolved": "17%"}}}, "atoms_in_the_cell": {"O": 64, "Pb": 6, "Ti": 29}, "density_g_per_cm3": 5.028, "youngs_modulus_gpa": 113.756, "mean_coordination": 5.943, "mean_bond_length_angstrom": 2.071, "formation_energy_ev_per_atom": -3.082, "static_dielectric_constant": 29.846, "refractive_index": 2.448, "tauc_gap_ev": 3.824, "bulk_modulus_gpa": 99.868, "shear_modulus_gpa": 43.413, "electronic_dielectric_constant": 5.614, "hse06_gap_between_levels_at_gamma_ev": 3.723, "failures": [], "structure_from_the_learned_potential": {"cubic_cell_side_angstrom": 10.644, "positions_angstrom": {"O": [[9.487, 0.91, 9.994], [5.97, 7.792, 0.937], [7.698, 9.265, 0.101], [1.133, 6.809, 5.734], [0.357, 9.44, 9.415], [0.746, 9.476, 5.654], [6.577, 7.416, 8.716], [10.004, 0.311, 7.306], [3.941, 0.763, 4.622], [6.54, 3.601, 6.076], [6.993, 0.478, 5.928], [3.441, 0.778, 1.933], [3.064, 6.173, 9.068], [4.722, 5.586, 2.47], [1.844, 8.119, 7.947], [9.425, 2.79, 6.418], [0.206, 7.766, 3.374], [3.026, 4.906, 6.304], [5.059, 10.072, 6.941], [7.811, 0.416, 1.538], [4.059, 7.225, 6.917], [2.267, 2.046, 6.297], [7.538, 5.444, 1.56], [3.664, 1.021, 9.546], [0.84, 6.966, 10.391], [3.118, 7.664, 1.081], [0.09, 10.496, 1.594], [5.137, 5.428, 10.239], [10.129, 4.797, 1.07], [6.29, 8.413, 5.224], [3.266, 3.491, 8.389], [10.421, 3.193, 2.89], [1.255, 1.871, 0.916], [8.033, 2.683, 3.986], [5.343, 5.08, 7.613], [3.091, 7.112, 3.974], [3.239, 9.197, 5.454], [7.797, 1.783, 8.391], [4.218, 8.497, 9.176], [1.796, 5.12, 2.489], [9.391, 8.2, 7.42], [7.965, 8.394, 2.789], [2.307, 2.702, 3.053], [4.375, 3.475, 4.752], [1.597, 4.351, 10.488], [0.977, 1.673, 8.91], [9.721, 3.6, 9.188], [0.712, 5.388, 8.054], [8.058, 2.944, 1.381], [3.927, 3.218, 0.497], [4.958, 9.117, 3.029], [5.174, 10.122, 0.636], [4.852, 1.993, 7.319], [2.232, 9.79, 0.218], [2.183, 9.634, 3.051], [6.271, 1.749, 10.443], [5.478, 2.334, 2.369], [6.644, 0.124, 3.553], [2.351, 10.524, 7.429], [6.607, 10.263, 8.893], [8.672, 5.136, 4.11], [8.245, 5.614, 6.766], [0.97, 0.979, 4.283], [9.011, 6.192, 9.532]], "Pb": [[9.841, 8.205, 1.248], [5.126, 6.438, 4.992], [9.204, 0.672, 5.082], [8.902, 7.369, 4.693], [1.273, 3.749, 5.008], [7.396, 3.786, 9.877]], "Ti": [[3.595, 9.454, 1.825], [3.063, 6.343, 2.38], [5.538, 9.948, 4.926], [2.076, 8.152, 9.921], [6.763, 9.44, 2.066], [0.011, 5.234, 9.737], [4.872, 6.532, 8.517], [0.625, 0.368, 10.517], [6.297, 0.877, 7.484], [1.514, 0.753, 2.534], [5.921, 8.901, 9.966], [8.162, 3.979, 5.617], [2.083, 6.225, 7.199], [2.254, 0.298, 5.497], [1.035, 3.651, 1.641], [8.297, 6.868, 8.058], [3.339, 4.404, 9.908], [9.69, 2.026, 8.233], [4.587, 3.671, 6.602], [7.181, 1.81, 2.645], [0.186, 9.328, 7.543], [4.531, 1.485, 0.4], [1.526, 8.145, 4.516], [5.926, 6.018, 1.17], [2.626, 1.683, 8.172], [8.908, 4.232, 2.385], [4.027, 2.233, 3.51], [7.72, 0.49, 10.263], [3.61, 9.063, 7.291]]}}, "structure_relaxed_by_dft": {"cubic_cell_side_angstrom": 10.648, "positions_angstrom": {"O": [[9.508, 0.887, 9.996], [5.969, 7.81, 0.936], [7.692, 9.284, 0.122], [1.148, 6.821, 5.732], [0.382, 9.438, 9.411], [0.776, 9.477, 5.651], [6.581, 7.427, 8.728], [10.029, 0.308, 7.304], [3.924, 0.772, 4.622], [6.573, 3.536, 6.164], [6.988, 0.464, 5.942], [3.421, 0.785, 1.932], [3.073, 6.18, 9.077], [4.74, 5.605, 2.464], [1.858, 8.123, 7.942], [9.44, 2.798, 6.434], [0.21, 7.747, 3.355], [3.033, 4.895, 6.285], [5.074, 10.066, 6.956], [7.807, 0.431, 1.546], [4.049, 7.209, 6.922], [2.241, 2.041, 6.297], [7.56, 5.48, 1.544], [3.659, 1.031, 9.569], [0.848, 6.958, 10.386], [3.129, 7.68, 1.07], [0.089, 10.489, 1.6], [5.138, 5.437, 10.237], [10.13, 4.795, 1.064], [6.287, 8.406, 5.213], [3.27, 3.494, 8.384], [10.413, 3.203, 2.9], [1.246, 1.877, 0.929], [8.013, 2.697, 4.012], [5.355, 5.086, 7.604], [3.095, 7.124, 3.951], [3.275, 9.194, 5.451], [7.815, 1.774, 8.396], [4.223, 8.5, 9.175], [1.814, 5.123, 2.47], [9.403, 8.198, 7.422], [7.957, 8.397, 2.785], [2.3, 2.714, 3.072], [4.427, 3.464, 4.754], [1.587, 4.342, 10.48], [0.993, 1.665, 8.919], [9.737, 3.592, 9.202], [0.719, 5.388, 8.046], [8.039, 2.964, 1.392], [3.919, 3.236, 0.507], [4.946, 9.132, 3.024], [5.157, 10.136, 0.644], [4.812, 1.962, 7.311], [2.232, 9.797, 0.236], [2.18, 9.656, 3.081], [6.27, 1.765, 10.433], [5.465, 2.312, 2.348], [6.639, 0.135, 3.565], [2.372, 10.527, 7.428], [6.612, 10.276, 8.915], [8.675, 5.135, 4.121], [8.245, 5.612, 6.772], [0.945, 0.994, 4.294], [9.013, 6.198, 9.523]], "Pb": [[9.785, 8.178, 1.212], [5.108, 6.419, 4.978], [9.207, 0.667, 5.078], [8.896, 7.375, 4.698], [1.214, 3.744, 5.026], [7.408, 3.815, 9.851]], "Ti": [[3.594, 9.48, 1.822], [3.074, 6.355, 2.355], [5.534, 9.95, 4.947], [2.071, 8.146, 9.919], [6.753, 9.461, 2.076], [0.008, 5.217, 9.716], [4.886, 6.528, 8.525], [0.656, 0.367, 10.531], [6.294, 0.885, 7.496], [1.487, 0.752, 2.548], [5.917, 8.913, 9.969], [8.17, 3.963, 5.637], [2.097, 6.221, 7.178], [2.253, 0.299, 5.495], [1.023, 3.667, 1.635], [8.296, 6.872, 8.053], [3.324, 4.409, 9.908], [9.711, 1.996, 8.252], [4.604, 3.659, 6.609], [7.176, 1.819, 2.657], [0.2, 9.319, 7.549], [4.536, 1.503, 0.414], [1.525, 8.149, 4.486], [5.942, 6.034, 1.159], [2.644, 1.678, 8.171], [8.91, 4.238, 2.396], [4.021, 2.243, 3.51], [7.727, 0.509, 10.275], [3.613, 9.057, 7.28]]}}, "run_times": ["melt and quench on the learned potential PET-MAD-S 1.6 (with VASP's single points, to correct its pressure), 6 runs (99 atoms): 4,082 to 7,144 s each on 4 vCPUs (AMD EPYC, Intel Xeon).", "r²SCAN+rVV10 relaxation in VASP, 6 runs (99 atoms): 541 to 7,651 s each on 16 vCPUs (AMD EPYC).", "r²SCAN response to a field in VASP, 4 runs (99 atoms): 2,038 to 3,002 s each on 16 vCPUs (AMD EPYC).", "r²SCAN response to a field in VASP (again, by damped steps, as the Born charges had missed their sum rule), 4 runs (99 atoms): 1,767 to 4,210 s each on 16 vCPUs (AMD EPYC, Intel Xeon).", "r²SCAN+rVV10 force constants in VASP, 4 runs (99 atoms): 1,128 to 1,535 s each on 16 vCPUs (AMD EPYC, Intel Xeon).", "r²SCAN+rVV10 elastic constants in VASP, 6 runs (99 atoms): 1,515 to 3,275 s each on 16 vCPUs (AMD EPYC, Intel Xeon).", "HSE06 levels in VASP, 4 runs (99 atoms): 213 to 638 s each on 16 vCPUs (AMD EPYC, Intel Xeon).", "r²SCAN optical spectrum in VASP, 4 runs (99 atoms): 622 to 1,016 s each on 16 vCPUs (AMD EPYC, Intel Xeon)."]}